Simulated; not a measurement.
{"formula": "KBaNpO4", "space_group": "I4mm", "property": "magnetic ground state among collinear orders", "method": {"name": "r²SCAN+U (U = 1 eV on Np)", "program": "dft", "known_error": "Our tests don't give its error for the magnetic order of a compound of Np or Pu, and it can choose the wrong order, or give one to a crystal that really has none."}, "notes": ["The moments are spins alone, and a site's is that within a sphere whose radius is about 0.4 of its atom's shortest bond.", "A label such as O1 counts that element's sites, in the structure's order.", "The values with spin–orbit coupling rest on a further run, with no atom moved and the spins started along c. All the others leave it out. A small change in an actinide's spin doesn't show that the coupling matters little.", "The moments on neptunium are the spins alone, without the orbital moment, which opposes the spin and is usually as large or larger. The real moments on neptunium, and their order, may be quite different, or they may vanish.", "With spin–orbit coupling a gap in r²SCAN+U is usually too narrow, so it needn't be nearer the real one than the gap without."], "caution": "Some of these results are doubtful; see the notes after them.", "structure": {"cell": {"a": 4.419, "c": 13.093}, "sites": [["K", "2a", 0, 0, 0], ["Ba", "2a", 0, 0, 0.2909], ["Np", "2a", 0, 0, 0.6425], ["O", "2a", 0, 0, 0.4895], ["O", "2a", 0, 0, 0.7974], ["O", "4b", 0, 0.5, 0.1537]], "relaxed_in": "r²SCAN+U (U = 1 eV on Np)", "starting_structure": "a calculated one from the Alexandria database"}, "values": {"magnetic_order": "antiferromagnetic", "kind_of_order_is_decided_in_this_method": true, "net_moment_μB_per_formula_unit": 0.0, "site_moments_μB": {"Np": [1.74, -1.74], "O1": [0.09, -0.09], "O2": [0.09, -0.09]}, "with_spin_orbit": {"sizes_of_spin_moments_μB": {"Np": 1.63}}, "without_it_on_the_same_k_points": {"sizes_of_spin_moments_μB": {"Np": 1.74}}, "list_of_orders": [{"order": "the ground state's order (spins opposed in all of the Np–Np pairs at 4.42 Å, none at 6.25 Å, 2/3 at 7.25 Å and none at 7.27 Å)", "energy_meV_per_magnetic_atom": -1.9}, {"order": "spins opposed in all of the Np–Np pairs at 4.42 Å, none at 6.25 Å, 1/3 at 7.25 Å and all at 7.27 Å", "energy_meV_per_magnetic_atom": -1.9}, {"order": "spins opposed in half of the Np–Np pairs at 4.42 Å, half at 6.25 Å, 2/3 at 7.25 Å and all at 7.27 Å", "energy_meV_per_magnetic_atom": -1.2}, {"order": "spins opposed in half of the Np–Np pairs at 4.42 Å, all at 6.25 Å, 2/3 at 7.25 Å and none at 7.27 Å", "energy_meV_per_magnetic_atom": -0.9}, {"order": "parallel spins", "energy_meV_per_magnetic_atom": 0}]}, "ground_state": {"method": "r²SCAN+U", "program": "dft", "energy_above_hull_meV_per_atom": 0}, "notes_on_the_results": {"notes": ["By their coarse meshes of k-points, the list's energies can be several meV off.", "Spins are opposed in all of the Np–Np pairs at 4.42 Å and in none at 6.25 Å. The spins form alternating (110) layers, 3.1 Å apart. The pairs that O bridges at over 140° are Np–O–Np at 4.42 Å (172°), all opposed.", "This is the lowest state found from eight collinear starts. The list's distances and energies, per Np, are from rougher runs with fewer k-points, on the structure relaxed from parallel spins. With the two compared states relaxed and with the full k-points, this state lies 2.0 meV per Np below parallel spins. The list leaves out further states, from −0.9 up.", "An order of the f orbitals strains the crystal by up to 0.3% and shifts atoms by up to 0.05 Å, which is averaged out in the structure that is given.", "The electrons with a U may settle in several states, and this is the lowest that a search found in this cell. The orbitals with a U have less symmetry than the starting structure, and the atoms were free to follow. A run that starts from free atoms' orbitals, with high parallel spins, ends instead in another insulating state. That lies 20 meV per atom above the lowest state that a search of the orbitals finds, with both on a starting guess that a learned potential had relaxed and DFT hadn't."]}}